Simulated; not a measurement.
{"formula": "Ba3Pd4Bi4", "space_group": "Immm", "property": "relaxed structure and formation energy", "method": {"name": "r²SCAN+rVV10", "program": "dft", "known_error": "On compounds with a large volume per atom in our tests, it missed measured formation enthalpies by 0.06 eV per atom and volumes by 1.7% on average. Its competing phases and elements may have used any of our builds. Put on one zero, their energies agreed within 0.13 meV per atom in nine of ten, but about one magnetic run in fifty ended in another state."}, "notes": ["A learned potential took the relaxation's first steps, and DFT finished it. No distortion of lower symmetry was looked for, except any that an order of spins or orbitals brings, so the crystal may be unstable against one.", "The values with spin–orbit coupling rest on a further run, with no atom moved. All the others leave it out. In our tests on four compounds of Pb, formation energies lay 0.12 eV per atom below measured enthalpies on average without the coupling, and 0.03 below with it.", "The hull is built from a list of measured and predicted phases of these elements, in the same method. Most of those were relaxed by a learned potential and then loosely by DFT, which in a few left the potential's cell as it was.", "In our tests the cohesive energies of 22 transition metals missed by 0.4 eV per atom on average, and a compound carries its elements' errors in proportion.", "Without spin–orbit coupling, which lowers free atoms of Tl, Pb, Bi and Po, the cohesive energy is too high.", "The states at the Fermi level are averaged over about 0.1 eV.", "A label such as Ba1 counts that element's sites, in the structure's order.", "The formation energy is relative to bcc Ba, fcc Pd (ferromagnetic in r²SCAN+rVV10, unlike the real metal; the moments lower that metal by about 10 meV per Pd atom) and rhombohedral Bi.", "Our list of phases has no other structure of this formula, so none was compared."], "structure": {"cell": {"a": 4.822, "b": 4.839, "c": 27.271}, "sites": [["Ba", "2a", 0, 0, 0], ["Ba", "4j", 0.5, 0, 0.1525], ["Pd", "4i", 0, 0, 0.2493], ["Pd", "4j", 0.5, 0, 0.3992], ["Bi", "4i", 0, 0, 0.4437], ["Bi", "4j", 0.5, 0, 0.2996]], "relaxed_in": "r²SCAN+rVV10", "before_relaxation": {"source": "a calculated one from the Alexandria database", "space_group": "Immm", "cell": {"a": 4.888, "b": 4.937, "c": 27.562}, "sites": [["Ba", "2a", 0, 0, 0], ["Ba", "4j", 0.5, 0, 0.1529], ["Pd", "4i", 0, 0, 0.2487], ["Pd", "4j", 0.5, 0, 0.3993], ["Bi", "4i", 0, 0, 0.4434], ["Bi", "4j", 0.5, 0, 0.2992]]}}, "values": {"formation_energy_eV_per_atom": -0.768, "energy_above_hull_meV_per_atom": 13, "cohesive_energy_eV_per_atom": 3.92, "band_gap_eV": 0.0, "states_at_fermi_level_per_eV_per_atom": 0.44, "unenhanced_sommerfeld_coefficient_mJ_per_K2_per_mol_of_atoms": 1.04, "density_g_per_cm3": 8.74, "volume_Å3_per_atom": 28.92, "magnetic_order": "none", "formation_energy_with_spin_orbit_eV_per_atom": -0.743, "band_gap_with_spin_orbit_eV": 0.0, "states_at_fermi_level_with_spin_orbit_per_eV_per_atom": 0.44, "dimensions_of_bonding": 3, "is_polar": false, "nearest_neighbours_Å": {"Pd–Bi": 2.7, "Ba–Bi": 3.57, "Ba–Pd": 3.57}, "neighbours": {"Ba1": "4 Pd at 3.66 Å and 8 Bi at 3.74 Å", "Ba2": "6 Bi (2 at 3.57 and 4 at 3.66 Å) and 8 Pd (2 at 3.57, 2 at 3.61 and 4 at 3.69 Å) [1 more Bi at 4.01 Å]", "Pd1": "4 Bi (2 at 2.76 and 2 at 2.77 Å), 4 Pd at 3.42 Å and 4 Ba (2 at 3.57 and 2 at 3.61 Å)", "Pd2": "3 Bi (2 at 2.70 and 1 at 2.72 Å) and 6 Ba (2 at 3.66 and 4 at 3.69 Å)", "Bi1": "2 Pd at 2.70 Å (127° apart), 1 Bi at 3.07 Å and 6 Ba (2 at 3.57 and 4 at 3.74 Å)", "Bi2": "5 Pd (1 at 2.72, 2 at 2.76 and 2 at 2.77 Å) and 4 Ba at 3.66 Å [1 more Ba at 4.01 Å]"}, "lowest_mixture_of_other_formulas": [{"formula": "BaPdBi", "space_group": "P-6m2", "share_of_atoms": 0.545, "formation_energy_eV_per_atom": -0.845, "structure_is_by_analogy": true}, {"formula": "BaPd2Bi2", "space_group": "P2_1/m", "share_of_atoms": 0.455, "formation_energy_eV_per_atom": -0.706, "structure_is_from": "the Materials Project"}], "energy_above_that_mixture_meV_per_atom": 13}, "notes_on_the_results": {"notes": ["The relaxed crystal is itself among the listed phases, one from Alexandria.", "No lower state came from starting with parallel or opposed spins."]}, "run_times": {"relaxation_and_ground_state": ["The learned potential PET-MAD, first guess at the structure, which DFT may not use (11 atoms): 10 s on 4 vCPUs (Intel Xeon).", "r²SCAN+rVV10 single point, 9 runs: from 8 s (11 atoms, 100 k-points, light settings) to 63 s (11 atoms, 240 k-points, light settings) on 4 vCPUs, summing to 4.4 min.", "r²SCAN+rVV10 single point, 4 runs (light settings): from 6 s (11 atoms, 240 k-points) to 33 s (22 atoms, 120 k-points, spin-polarised) on 16 vCPUs, summing to 79 s.", "r²SCAN+rVV10 single point (22 atoms, 120 k-points, spin-polarised, light settings): 4 s on one H100 GPU.", "r²SCAN+rVV10 relaxation (11 atoms, 120 k-points, 5 steps): 31 s on 4 vCPUs (AMD EPYC 9R14).", "r²SCAN+rVV10 single point with band energies (11 atoms, 128 k-points, bands at 156 k-points): 46 s on 4 vCPUs (AMD EPYC 9R45).", "r²SCAN+rVV10 single point with density of states (11 atoms, 72 k-points, 576-point k-mesh for the density of states): 60 s on 4 vCPUs (Intel Xeon Platinum 8259CL).", "r²SCAN+rVV10+SOC single point with density of states (11 atoms, 72 k-points, 576-point k-mesh for the density of states): 36 s on 16 vCPUs (AMD EPYC).", "Together these used 58 vCPU-minutes and 4 s of an H100."]}}